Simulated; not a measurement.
{"formula": "RbAg7Br12", "space_group": "Im-3", "property": "orbital make-up of the electronic states", "method": {"name": "r²SCAN+rVV10, with Löwdin's projections of the states", "program": "our DFT code", "known_error": "In our tests on 61 crystals, our DFT code and VASP agreed within 0.05 eV on a centre and 1 point on a share nine times in ten, but another choice of orbitals often changes a share by 10 to 60% of itself, and typically moves a centre by 0.1 eV, or by 0.3 for an early metal's d and 0.7 for a metal's p."}, "notes": ["Our DFT code projects the states on free atoms' orbitals, made orthogonal by Löwdin's method, and our own script averages over energy, so counts and shares are approximate.", "A shell's centre is the mean energy of the middle 80% of its filled states, over all its element's atoms, and its marks are the means around their 10% and 90% points. Its count includes its share of the bonds, so a formally empty shell has one too.", "Energies are from the Fermi level, and states are counted down to −12 eV, or −17 for Rb 4p and Br 4p. A shell may have gaps between its marks, so its centre is a mean and needn't be a level. Weight in a distant band can pull a mark far out, and the centre too.", "Densities of states are of both spins, and are converged to about 5%, except beside narrow peaks and in dips. Those at the Fermi level are averaged over about 0.1 eV, so beside a steep edge they take in its tail.", "The empty d shell of Rb isn't projected on, though those of Ca, Sr and Ba are. So the other atoms' figures take in part of that weight, and can read up to about a fifth higher than they would beside one of those three.", "The rest of the states lies in shells that aren't named, such as most elements' outer s, or in no orbital, as between the atoms. Most metals' empty p shells aren't projected on, so their neighbours' counts and shares take in part of that weight.", "These states are calculated without spin–orbit coupling, which would split Br 4p and Rb 4p.", "The remaining notes are on the crystal's structure and ground state.", "Without a U, r²SCAN+rVV10 can turn an insulating oxide or halide with moments into a metal.", "r²SCAN+rVV10 can give a metal moments that are too large, or that the real one lacks, and can choose the wrong order."], "caution": "The crystal's structure or ground state is in some doubt; see the notes after the results.", "values": {"filled_shells": {"Rb 4p": {"electrons_per_atom": 6.0, "centre_eV": -10.05, "lower_mark_eV": -10.1, "upper_mark_eV": -10.0}, "Ag 4d": {"electrons_per_atom": 9.7, "centre_eV": -3.31, "lower_mark_eV": -4.6, "upper_mark_eV": -1.6}, "Br 4p": {"electrons_per_atom": 5.5, "centre_eV": -2.62, "lower_mark_eV": -4.7, "upper_mark_eV": -0.8}}, "states_at_the_fermi_level_per_eV_per_atom": 0.82, "mean_states_per_eV_per_atom_in_ranges_from_the_fermi_level": {"−1.5 to 0 eV": 0.81, "−0.3 to 0 eV": 0.73, "0 to 0.3 eV": 0.66, "0 to 1.5 eV": 0.13}, "shares_at_the_fermi_level_percent": {"Br 4p": 67, "Ag 4d": 32, "the rest": 1}, "states_at_the_fermi_level_per_eV_per_atom_of_its_element": {"Ag 4d": 0.74, "Br 4p": 0.91}}, "structure": {"cell": {"a": 10.233}, "sites": [["Rb", "2a", 0, 0, 0], ["Ag", "6b", 0, 0.5, 0.5], ["Ag", "8c", 0.25, 0.25, 0.25], ["Br", "24g", 0, 0.1804, 0.3124]], "relaxed_in": "r²SCAN+rVV10", "starting_structure": "a calculated one from the Alexandria database"}, "ground_state": {"method": "r²SCAN+rVV10", "program": "our DFT code", "energy_above_hull_meV_per_atom": 13, "magnetic_order": "ferromagnetic", "kind_of_order_is_decided_in_this_method": false}, "notes_on_the_results": {"notes": ["Within 1.5 eV of the Fermi level the density of states, per eV and atom and averaged over about 0.1 eV, is highest (1.65) at −1.25 eV. It stays above half of that from −2.18 to −1.02 eV, which reaches beyond those 1.5 eV. Within 1.5 eV of the Fermi level it is lowest (0.000) at +1.45 eV.", "The remaining notes are on the crystal's structure and ground state.", "The magnetic order is undecided, since the lowest states are too close to rank with confidence."]}, "run_times": {"this_property": ["Our DFT code, r²SCAN+rVV10 single point with density of states, 2 runs (20 atoms, 9×9×9 k-mesh for the density of states, spin-polarised): 1.7 min (5×5×5 k-mesh) and 2.1 min (8×8×8 k-mesh) on 16 vCPUs (Intel Xeon)."]}}